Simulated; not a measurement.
{"step": "Ru(PF3)2* → Ru(PF3)* + PF3*", "face": "RuAl(110)", "about": "Part of a network of reactions for the thermal atomic layer deposition of RuAl on itself. The slab was cut from the crystal at rev-vdW-DF2's lattice (a = 2.993 Å), and is 6.3 Å thick, with its lowest 50% of atoms held and Al and Ru outermost. In rev-vdW-DF2 its surface energy is 42% above that of the lowest face that was tried, (100), at chemical potentials midway between those of the film's equilibria with its two neighbouring solids. In rev-vdW-DF2's tests of this slab with Cl, CO and an adatom, a finer k-mesh than the energies' moved an energy of adsorption by up to 0.007 eV (0.4%), a wider cell (where the site was the same) by 0.01 eV (0.6%), and more held layers by 0.05 eV (2.7%), where the percentages are of those energies' mean size. The clean slab has no moment in rev-vdW-DF2, but r²SCAN+rVV10 has a magnetic state that is 1 meV an atom lower, which isn't used.", "method": "Plane-wave PAW DFT in our DFT code. rev-vdW-DF2 made the structures and vibrations, from starts that learned potentials proposed, and r²SCAN+rVV10, optB88-vdW and RPBE are single points on those structures. optB88-vdW is close kin to rev-vdW-DF2, so their agreement shows little, and RPBE has no dispersion, so it binds large fragments too weakly. A star marks what is adsorbed. Each fragment is alone in its cell on a clean face, where a film that grows is crowded and rough. Energies are electronic, with no zero-point energy unless they say so. The slab is Al32Ru32, with its lowest 32 atoms held, in a cell of 1.01 nm² by 25 Å, with a dipole correction. Its k-mesh is 2×2 shifted for structures and 3×3 for energies, which are extrapolated from a Gaussian smearing of 0.2 eV. Each energy had a search for lower electronic states. rev-vdW-DF2's also tested for a magnet, and the other methods have spin only where it found one. Wavenumbers are with the slab held still, so by the reduced mass the stretch of a bond to one of its atoms is too low, by up to about half where that atom is much the lighter. Reactants and products are each at their lowest found, and apart, from runs that aren't among those timed here. Atoms count as bonded within 1.22 times the sum of their covalent radii plus 0.1 Å, and hollows of different stacking aren't told apart.", "search": "The learned potential PET-MAD began 18 scans and 40 guesses with the bonds half made, and refined the lowest, which it also tried at 24 other places. DFT tried 3 of the lowest paths, and a lower one may exist. Moves between sites and conformers are taken to be faster than the step. One calculator jumped between all these structures, which is the likely cause of any warning on its trajectory's energy. Another learned potential's lower saddle isn't used, as it's only a move of the products.", "known_errors": ["Against 15 barriers of small molecules on Ru, Rh, Ir and NiAl, derived from measurements (three are those of functionals that match molecular beams, one of them RPBE), the mean absolute error was 0.41 eV (46% of the mean size) in rev-vdW-DF2, 0.50 (55%) in r²SCAN+rVV10, 0.35 (39%) in optB88-vdW and 0.16 (18%) in RPBE. On average rev-vdW-DF2 put the 7 from the gas 0.56 eV (77%) too low, the 5 splittings on the surface 0.29 eV (31%) too low and the 3 recombinations 0.28 eV (22%) too high. In rev-vdW-DF2, 29 differences between them of over 0.2 eV (0.87 on average) were 58% off, and 86% had the right sign. So rev-vdW-DF2 missed our pass mark (0.2 eV and 25%, with differences under 50% off and 85% right in sign). RPBE met it. Trends between faces are barely tested. No measured case had a halogen, a precursor or a large ligand, or was on Mo or a silicide.", "In all 26 whole reactions that were checked against tabulated enthalpies (of metal halides, carbonyls and RuO₄), all four methods put the way from the gaseous precursor to the film too far uphill, by a mean 1.6 to 1.9 eV a molecule (47% to 57% of the mean size). Their spread doesn't show this error, and how it's shared among the steps is unknown.", "A random 162 steps were searched again on PET-MAD alone, about three times as hard and from another seed. In rev-vdW-DF2 its top was over 0.1 eV lower (about 14% of a typical barrier) in 24, and that much higher in 11. Only 10 of the lower ones were converged saddles that lead to the products, and those were at most 0.5 eV lower.", "As a test of the program alone, VASP made r²SCAN+rVV10 single points on the same structures for 1099 steps of smaller fragments without spin. Its barriers differed from our DFT code's by a mean 0.004 eV (0.6% of their mean size), and by at most 0.03."], "outcome": "The top is a saddle that was converged on DFT's forces, with a negative curvature along its mode. DFT relaxations from its two sides gave the structures before and after it. Those could stop at 0.05 eV/Å, so either may be a shelf and no true minimum.", "top_above_the_reactants_eV": {"rev-vdW-DF2": 0.44, "r²SCAN+rVV10": 0.48, "optB88-vdW": 0.42, "RPBE": 0.41, "range": "0.07 eV, 16% of their mean size (0.06 eV without RPBE)"}, "reaction_energy_eV": {"rev-vdW-DF2": -0.19, "r²SCAN+rVV10": -0.05, "optB88-vdW": -0.18, "RPBE": -0.23, "range": "0.18 eV, 111% of their mean size (0.14 eV without RPBE)", "signs": "agree"}, "rates": {"about": "By transition-state theory, at kT/h over the highest in free energy of the top and the two sides, with no tunnelling, diffusion or count of equivalent paths. Where two fragments meet, a constant is per site, and is to be multiplied by both coverages. The adsorbate's atoms vibrate harmonically on a rigid slab, with imaginary modes and those under 50 cm⁻¹ raised to that, which understates the entropy of what is loosely bound.", "°C": [200, 300, 400], "forward": {"rev-vdW-DF2_zero_point_change_to_the_top_eV": -0.01, "rev-vdW-DF2_prefactor_over_the_top_at_300_°C_per_s": "1.9e+12", "log10_rate_constant_per_s": {"rev-vdW-DF2": [7.7, 8.5, 9.1], "r²SCAN+rVV10": [7.3, 8.2, 8.8], "optB88-vdW": [7.9, 8.6, 9.2], "RPBE": [7.9, 8.7, 9.2], "range": [0.6, 0.5, 0.4], "range_without_RPBE": [0.6, 0.4, 0.4]}}, "backward": {"rev-vdW-DF2_zero_point_change_to_the_top_eV": -0.01, "rev-vdW-DF2_prefactor_over_the_top_at_300_°C_per_s": "9.8e+11", "log10_rate_constant_per_s": {"rev-vdW-DF2": [5.4, 6.5, 7.3], "r²SCAN+rVV10": [6.5, 7.4, 8.1], "optB88-vdW": [5.7, 6.8, 7.6], "RPBE": [5.2, 6.4, 7.2], "range": [1.3, 1.0, 0.9], "range_without_RPBE": [1.1, 0.9, 0.8]}}}, "in_rev-vdW-DF2": {"apart": {"Ru(PF3)2*": "Ru to 2 Al and 2 Ru; P to 1 Ru", "Ru(PF3)*": "Ru to 2 Al and 2 Ru", "PF3*": "P to 1 Ru"}, "along_the_path": {"before": {"eV_against_the_top_on_the_structures_mesh": -0.21, "parting_Ru1–P7_Å": 2.8, "bonded": "Ru to 2 Al and 2 Ru; P to 1 Ru"}, "top": {"eV_against_the_top_on_the_structures_mesh": 0.0, "parting_Ru1–P7_Å": 2.98, "bonded": "Ru to 2 Al and 2 Ru; P to 1 Ru"}, "after": {"eV_against_the_top_on_the_structures_mesh": -0.32, "parting_Ru1–P7_Å": 3.75, "bonded": "Ru to 2 Al and 2 Ru; P to 1 Ru"}}, "at_the_top": {"bonds_to_the_slab_Å": {"Ru1–Al(s)": [2.39, 2.95], "Ru1–Ru(s)": [2.4, 3.03], "P7–Ru(s)": [2.17]}, "own_bonds_Å": {"Ru1–P3": 2.19, "F2–P3": 1.59, "P3–F4": 1.58, "P3–F5": 1.59, "F6–P7": 1.59, "P7–F8": 1.59, "P7–F9": 1.65}, "bader_charge_e": -0.7, "bader_charges_e": {"Ru1": -0.38, "F2": -0.81, "P3": 2.3, "F4": -0.8, "F5": -0.79, "F6": -0.8, "P7": 2.17, "F8": -0.8, "F9": -0.78}, "work_function_eV": {"clean": 4.91, "with_it": 5.36}, "d_band_centre_of_the_bonded_atoms_when_clean_eV": -0.83, "largest_move_of_a_slab_atom_Å": 0.27, "wavenumbers_cm-1": "9i 20 24 34 37 62 84 113 149 182 197 199 210 226 264 334 342 346 351 482 492 641 778 785 793 806 817", "structure_Å": "Ru1 0.00 0.00 1.85; F2 -2.02 -2.26 3.17; P3 -1.53 -0.76 3.22; F4 -2.95 -0.08 3.37; F5 -1.14 -0.73 4.76; F6 3.26 2.57 3.04; P7 2.65 1.26 2.36; F8 3.56 0.22 3.13; F9 1.41 1.16 3.44; Al(s) -2.00 -1.22 0.06; Al(s) -0.32 1.29 -0.14; Ru(s) 2.28 1.15 0.23; Ru(s) 0.54 -1.38 -0.03"}}, "doubts": ["Some of these results are doubtful; see the notes after them."], "notes_on_the_results": {"doubts": ["Ru(PF3)2* has a pose 0.21 eV lower in rev-vdW-DF2 that counts as broken, though its Ru–F distance is only 2.61 Å, so its energy depends on where a bond is taken to end."]}, "run_times": ["a search for a fragment's poses with the learned potential PET-MAD (73 atoms): 478 s on 16 vCPUs (AMD EPYC).", "a search for a step's saddles with the learned potential PET-MAD (73 atoms): 1,125 s on 16 vCPUs (AMD EPYC).", "rev-vdW-DF2 search for a saddle and its ends in our DFT code, with the learned potential PET-MAD choosing the steps, 2 runs (73 atoms): 1,264 to 2,433 s each on 16 vCPUs (Intel Xeon).", "rev-vdW-DF2 relaxation of a slab in our DFT code (64 atoms): 22 s on 16 vCPUs (AMD EPYC).", "rev-vdW-DF2 single point on a slab in our DFT code, with a search for lower electronic states, 3 runs (64 to 73 atoms): 15 to 809 s each on 16 vCPUs (AMD EPYC, Intel Xeon, Intel Xeon Platinum 8259CL).", "r²SCAN+rVV10 single point on a slab in our DFT code, with a search for lower electronic states, 2 runs (64 to 73 atoms): 176 to 202 s each on 16 vCPUs (Intel Xeon, Intel Xeon 6975P-C).", "optB88-vdW single point on a slab in our DFT code, with a search for lower electronic states, 2 runs (64 to 73 atoms): 29 to 49 s each on 16 vCPUs (AMD EPYC, Intel Xeon 6975P-C).", "RPBE single point on a slab in our DFT code, with a search for lower electronic states, 2 runs (64 to 73 atoms): 24 to 37 s each on 16 vCPUs (AMD EPYC, Intel Xeon 6975P-C).", "rev-vdW-DF2 relaxation of a held top in our DFT code, with the learned potential PET-MAD choosing the steps (73 atoms): 236 s on 16 vCPUs (AMD EPYC).", "rev-vdW-DF2 force constants of an adsorbate by finite differences in our DFT code, 2 runs (73 atoms): 654 to 845 s each on 16 vCPUs (Intel Xeon Platinum 8259CL)."]}